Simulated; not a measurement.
{"formula": "Bi2RuO5", "space_group": "P2_1/c", "property": "phonon spectrum", "method": {"name": "harmonic phonons by finite displacements in r²SCAN", "program": "Our DFT code for the forces and phonopy 4.13 for the interpolation, with our own scripts for the force constants and sums", "known_error": "In our tests of r²SCAN, 11 of 136 crystals with a measured structure had an imaginary mode, and in 7 crystals whose lowest mode was at 20i to 73i cm⁻¹, VASP's lay within 9 cm⁻¹ of it."}, "notes": ["The force constants are from frozen waves at 8 distinct wavevectors, on a superlattice that is at least 7 Å across.", "The zone's boundary is listed only where a wave doubles the cell.", "A negative frequency is an imaginary one.", "Wavevectors q are in the reciprocal axes of the conventional cell.", "The vibrations are calculated without spin–orbit coupling, which can shift them with such heavy atoms.", "The remaining notes are on the crystal's structure and ground state.", "The magnetic orders were compared without spin–orbit coupling, which is strong on Ru, and can change which is lowest.", "r²SCAN can choose the wrong magnetic order, or give one to a crystal that really has none."], "caution": "Some of these results are doubtful; see the notes after them.", "structure": {"cell": {"a": 3.893, "b": 15.271, "c": 7.948, "beta": 93.95}, "sites": [["Bi", "4e", 0.1831, 0.2454, 0.3205], ["Bi", "4e", 0.2488, 0.5758, 0.8661], ["Ru", "4e", 0.2404, 0.5672, 0.4175], ["O", "4e", 0.1432, 0.172, 0.5808], ["O", "4e", 0.205, 0.5013, 0.212], ["O", "4e", 0.242, 0.6422, 0.6289], ["O", "4e", 0.2569, 0.0458, 0.063], ["O", "4e", 0.2714, 0.6774, 0.2822]], "relaxed_in": "r²SCAN", "starting_structure": "a calculated one from the Alexandria database"}, "values": {"has_imaginary_modes": true, "most_imaginary_frequency_cm-1": -83, "most_imaginary_at": "q = (1/2, 0, 1/2)", "highest_frequency_cm-1": 698, "optical_frequencies_at_gamma_cm-1": [37, 42, 45, 46, 48, 48, 49, 60, 60, 62, 69, 71, 73, 76, 85, 86, 101, 104, 106, 112, 116, 117, 121, 125, 133, 139, 142, 151, 166, 167, 172, 175, 175, 189, 190, 196, 202, 214, 214, 227, 241, 252, 252, 254, 256, 262, 276, 278, 289, 294, 298, 325, 329, 330, 337, 340, 346, 352, 367, 375, 376, 381, 384, 393, 399, 411, 414, 417, 434, 449, 454, 456, 463, 467, 480, 493, 493, 504, 511, 537, 540, 559, 561, 571, 581, 592, 596, 621, 621, 624, 632, 653, 662], "frequencies_at_zone_boundary_cm-1": {"q = (1/2, 0, 1/2)": [-83, -83, -34, -34, 30, 30, 48, 48, 63, 63, 65, 65, 67, 67, 70, 70, 83, 83, 94, 94, 103, 103, 114, 114, 121, 121, 142, 142, 148, 148, 160, 160, 167, 167, 176, 176, 186, 186, 201, 201, 219, 219, 232, 232, 249, 249, 272, 272, 280, 280, 295, 295, 303, 303, 315, 315, 327, 327, 334, 334, 362, 362, 368, 368, 387, 387, 395, 395, 400, 400, 406, 406, 431, 431, 443, 443, 458, 458, 465, 465, 495, 495, 500, 500, 519, 519, 534, 534, 570, 570, 588, 588, 679, 679, 697, 697], "q = (1/2, 1/2, 1/2)": [-80, -80, -43, -43, 40, 40, 45, 45, 62, 62, 63, 63, 68, 68, 71, 71, 80, 80, 92, 92, 108, 108, 110, 110, 128, 128, 141, 141, 150, 150, 151, 151, 158, 158, 184, 184, 193, 193, 203, 203, 221, 221, 221, 221, 260, 260, 264, 264, 278, 278, 299, 299, 303, 303, 311, 311, 332, 332, 335, 335, 359, 359, 369, 369, 392, 392, 394, 394, 401, 401, 403, 403, 433, 433, 442, 442, 461, 461, 463, 463, 494, 494, 500, 500, 520, 520, 533, 533, 570, 570, 588, 588, 679, 679, 697, 697], "q = (1/2, 0, 0)": [-77, -61, -46, 6, 43, 44, 49, 54, 57, 59, 59, 61, 71, 76, 76, 83, 84, 85, 87, 90, 92, 93, 105, 110, 114, 133, 137, 138, 146, 151, 155, 157, 163, 168, 176, 180, 185, 196, 202, 208, 208, 210, 215, 236, 242, 246, 253, 263, 265, 276, 284, 293, 304, 308, 314, 315, 322, 330, 341, 344, 365, 365, 370, 380, 385, 388, 388, 396, 397, 400, 412, 418, 421, 436, 443, 447, 452, 455, 459, 460, 465, 473, 492, 504, 519, 519, 535, 536, 572, 575, 590, 593, 679, 680, 697, 698], "q = (1/2, 1/2, 0)": [-67, -67, -30, -30, 38, 38, 51, 51, 54, 54, 60, 60, 73, 73, 74, 74, 86, 86, 92, 92, 99, 99, 103, 103, 117, 117, 143, 143, 151, 151, 161, 161, 165, 165, 177, 177, 188, 188, 199, 199, 215, 215, 231, 231, 234, 234, 261, 261, 276, 276, 283, 283, 306, 306, 316, 316, 326, 326, 346, 346, 364, 364, 373, 373, 386, 386, 392, 392, 399, 399, 415, 415, 430, 430, 446, 446, 450, 450, 462, 462, 468, 468, 498, 498, 520, 520, 536, 536, 573, 573, 592, 592, 680, 680, 697, 697], "q = (0, 1/2, 0)": [22, 22, 23, 23, 40, 40, 47, 47, 50, 50, 59, 59, 65, 65, 72, 72, 76, 76, 99, 99, 106, 106, 111, 111, 123, 123, 130, 130, 140, 140, 158, 158, 172, 172, 179, 179, 186, 186, 201, 201, 215, 215, 229, 229, 251, 251, 257, 257, 272, 272, 286, 286, 295, 295, 332, 332, 334, 334, 341, 341, 358, 358, 377, 377, 384, 384, 398, 398, 415, 415, 431, 431, 444, 444, 461, 461, 474, 474, 491, 491, 509, 509, 539, 539, 560, 560, 576, 576, 594, 594, 621, 621, 627, 627, 658, 658], "q = (0, 1/2, 1/2)": [24, 24, 35, 35, 39, 39, 46, 46, 48, 48, 60, 60, 62, 62, 71, 71, 78, 78, 102, 102, 106, 106, 111, 111, 120, 120, 133, 133, 143, 143, 160, 160, 175, 175, 177, 177, 189, 189, 206, 206, 216, 216, 247, 247, 251, 251, 256, 256, 275, 275, 289, 289, 312, 312, 326, 326, 339, 339, 342, 342, 356, 356, 372, 372, 392, 392, 394, 394, 411, 411, 419, 419, 452, 452, 462, 462, 483, 483, 500, 500, 504, 504, 559, 559, 564, 564, 574, 574, 597, 597, 619, 619, 627, 627, 663, 663], "q = (0, 0, 1/2)": [26, 26, 33, 33, 37, 37, 42, 42, 55, 55, 60, 60, 62, 62, 71, 71, 79, 79, 99, 99, 106, 106, 110, 110, 127, 127, 131, 131, 137, 137, 155, 155, 176, 176, 185, 185, 195, 195, 198, 198, 215, 215, 242, 242, 251, 251, 263, 263, 273, 273, 292, 292, 306, 306, 330, 330, 339, 339, 342, 342, 353, 353, 378, 378, 384, 384, 399, 399, 409, 409, 420, 420, 450, 450, 464, 464, 484, 484, 498, 498, 505, 505, 556, 556, 568, 568, 573, 573, 597, 597, 619, 619, 627, 627, 662, 662]}, "dispersion_cm-1": {"(ζ, 0, 0)": {"ζ = 0": [0, 0, 0, 37, 42, 45, 46, 48, 48, 49, 60, 60, 62, 69, 71, 73, 76, "…", 621, 624, 632, 653, 662], "ζ = 1/4*": [-72, -65, -50, -46, 23, 31, 38, 40, 50, 53, 54, 56, 58, 59, 73, "…", 619, 642, 643, 662, 663], "ζ = 3/8*": [-79, -72, -45, -38, -11, 36, 49, 50, 54, 58, 59, 62, 66, 68, 76, "…", 602, 667, 667, 687, 688], "ζ = 1/2": [-77, -61, -46, 6, 43, 44, 49, 54, 57, 59, 59, 61, 71, 76, 76, "…", 593, 679, 680, 697, 698]}, "(0, ζ, 0)": {"ζ = 0": [0, 0, 0, 37, 42, 45, 46, 48, 48, 49, 60, 60, 62, 69, 71, 73, 76, "…", 621, 624, 632, 653, 662], "ζ = 1/4*": [11, 12, 21, 32, 35, 45, 47, 48, 49, 55, 56, 60, 62, 68, 72, "…", 621, 625, 630, 655, 660], "ζ = 1/2": [22, 22, 23, 23, 40, 40, 47, 47, 50, 50, 59, 59, 65, 65, 72, 72, 76, 76, 99, 99, 106, 106, 111, 111, 123, 123, 130, 130, 140, 140, "…", 576, 576, 594, 594, 621, 621, 627, 627, 658, 658]}, "(0, 0, ζ)": {"ζ = 0": [0, 0, 0, 37, 42, 45, 46, 48, 48, 49, 60, 60, 62, 69, 71, 73, 76, "…", 621, 624, 632, 653, 662], "ζ = 1/4*": [16, 16, 31, 35, 40, 41, 42, 45, 52, 54, 57, 58, 61, 64, 68, 74, "…", 621, 625, 630, 660, 662], "ζ = 1/2": [26, 26, 33, 33, 37, 37, 42, 42, 55, 55, 60, 60, 62, 62, 71, 71, 79, 79, 99, 99, 106, 106, 110, 110, 127, 127, 131, 131, 137, 137, "…", 573, 573, 597, 597, 619, 619, 627, 627, 662, 662]}}, "density_of_states": {"bin_width_cm-1": 40, "percent_of_modes": [3, 11, 8, 7, 7, 6, 6, 6, 6, 8, 5, 7, 4, 4, 3, 3, 2, 1], "percent_imaginary": 3.4}, "mean_frequency_cm-1": null, "zero_point_energy_meV_per_atom": null, "vibrational_entropy_J_per_K_mol_atoms": null, "isochoric_heat_capacity_J_per_K_mol_atoms": null}, "ground_state": {"method": "r²SCAN", "program": "our DFT code", "energy_above_hull_meV_per_atom": 97, "magnetic_order": "antiferromagnetic"}, "notes_on_the_results": {"notes": ["With so small a gap the electrons are smeared by 0.15 eV, as a metal's are, which can put some of them across it.", "The band gap in r²SCAN is too small for Born charges, so the LO–TO splitting is left out near Γ, and the top of each band of modes may be too low. So may the highest frequency, and any gap between the bands may be too wide or not be real.", "There are imaginary modes at 4 of the 8 wavevectors that were calculated. The lowest calculated mode is 83i cm⁻¹ at q = (1/2, 0, 1/2). It has 73% of its kinetic energy on O and 25% on Bi. O moves furthest. So the crystal would distort at 0 K, unless zero-point motion prevents it. Heat can make such a structure stable, which harmonic phonons can't show.", "The sums over the modes don't count as values, since they need every mode to be real. With every imaginary mode, which is 3.4% of all, taken as a real one of the same size, the sums over the zone give a mean frequency of 287 cm⁻¹, a zero-point energy of 53.3 meV per atom, and at 298 K an entropy of 26.6 and a heat capacity of 20.6 J/(K·mol of atoms).", "The forces are those of its calculated antiferromagnetic order at 0 K.", "The dispersion's lines are in the reciprocal axes of the conventional cell, and run from Γ up to the wave that doubles the primitive cell. A point with * is interpolated, which is least sure for the lowest branches, and can make a real mode imaginary. On a superlattice under 10 Å across, a low mode with * can be off by half or more, as one was in our test of HfVGe. Without the LO–TO splitting, its longitudinal modes may be too low at ζ = 0, and any interpolated point is less sure. Only the lowest and the highest modes are listed, and … stands for the rest.", "The remaining notes are on the crystal's structure and ground state.", "The crystal's relaxation began in space group Pnma with 32 atoms in the primitive cell, and didn't keep that symmetry.", "The ground state's band edges weren't searched for again with spin–orbit coupling, so its gap with that may be too wide.", "Without a U, the gap in r²SCAN of a compound with moments on an open d shell can be several times too narrow."]}, "run_times": {"this_property": ["Our DFT code, r²SCAN single point, 217 runs (spin-polarised): from 2.6 min (64 atoms, 48 k-points) to 17 min (128 atoms, 24 k-points) on 16 vCPUs (AMD EPYC), summing to 39 h.", "phonopy, phonon spectrum and thermal properties from given force constants (32 atoms): 3 s on 4 vCPUs (AMD EPYC).", "phonopy, phonon density of states from given force constants (32 atoms): 2 s on 4 vCPUs (AMD EPYC).", "phonopy, phonon dispersion from given force constants (32 atoms): 2 s on 4 vCPUs (AMD EPYC).", "Together these used 621 vCPU-hours."]}}